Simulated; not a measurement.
{"formula": "BaMo2TeO9", "space_group": "P2_1", "property": "effective masses", "method": {"name": "r²SCAN without spin–orbit coupling or phonons, as the bare bands' conductivity masses, averaged over each edge's carriers at 300 K", "program": "The DFT code and BoltzTraP2 26.3.1"}, "notes": ["A carrier's mass is the harmonic mean over directions.", "The distance to the next band is the least at one k-point, among the states within 0.1 eV of the edge.", "Coordinates of k are in the reciprocal axes of the conventional cell.", "The remaining notes are on the crystal's structure and ground state.", "In a wide-gap oxide of Ti, V, Nb, Ta, Mo or W, the gap in r²SCAN is typically 0 to 15% below the measured edge of absorption, by our tests."], "caution": "Some of these results are doubtful; see the notes after them.", "structure": {"cell": {"a": 5.566, "b": 7.488, "c": 8.852, "beta": 90.74}, "sites": [["Ba", "2a", 0.2221, 0, 0.4333], ["Mo", "2a", 0.2759, 0.5273, 0.2719], ["Mo", "2a", 0.2893, 0.7065, 0.8254], ["Te", "2a", 0.1168, 0.2682, 0.9227], ["O", "2a", 0.0029, 0.1492, 0.6947], ["O", "2a", 0.0393, 0.4864, 0.8312], ["O", "2a", 0.0484, 0.3492, 0.1289], ["O", "2a", 0.2103, 0.6868, 0.0578], ["O", "2a", 0.211, 0.7237, 0.6343], ["O", "2a", 0.2737, 0.3727, 0.4183], ["O", "2a", 0.4716, 0.9081, 0.8566], ["O", "2a", 0.4844, 0.0495, 0.171], ["O", "2a", 0.4823, 0.6845, 0.3363]], "relaxed_in": "r²SCAN", "starting_structure": "a measured one from the Crystallography Open Database"}, "values": {"electron_mass_mₑ": 8.4, "electron_masses_by_direction_mₑ": {"at 2° from a": 5.3, "along b": 7.7, "at 2° from the normal to the ab plane": 25}, "electron_density_of_states_mass_mₑ": 11, "effective_density_of_conduction_states_at_300_K_per_cm3": 9.4e+20, "conduction_bottom_at": "near k = (0.05, 0, 0.2)", "distance_to_the_next_conduction_band_eV": 0.0, "hole_mass_mₑ": 6.9, "hole_masses_by_direction_mₑ": {"along b": 4.0, "along a": 6.3, "along c": 44}, "hole_density_of_states_mass_mₑ": 8.5, "effective_density_of_valence_states_at_300_K_per_cm3": 6.2e+20, "valence_top_at": "near k = (0.27, 0, −0.06)", "distance_to_the_next_valence_band_eV": 0.03}, "ground_state": {"method": "r²SCAN", "program": "dft", "energy_above_hull_meV_per_atom": 4, "magnetic_order": "none"}, "notes_on_the_results": {"on_the_method": {"known_error": "We have no test on bands as narrow as its electrons' and holes', whose masses depend strongly on the functional, and whose real carriers often hop as small polarons."}}, "run_times": {"this_property": ["r²SCAN single point with band energies, 5 runs (26 atoms, 24 k-points): from 16 s (bands at 48 k-points) to 2.8 min (bands at 283 k-points) on 16 vCPUs, summing to 5.4 min.", "r²SCAN single point with band energies (26 atoms, 24 k-points, bands at 2 k-points): 19 s on 4 vCPUs (AMD EPYC).", "BoltzTraP2, band interpolation and Boltzmann transport (26 atoms, 11 bands, 554 irreducible k-points): 6 s on 4 vCPUs (Intel Xeon).", "Together these used 88 vCPU-minutes."]}}